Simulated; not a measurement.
{"formula": "NaScCr2O8·2H2O", "space_group": "C2/c", "property": "effective masses", "method": {"name": "r²SCAN without spin–orbit coupling or phonons, as the bare bands' conductivity masses, averaged over each edge's carriers at 300 K", "program": "The DFT code and BoltzTraP2 26.3.1"}, "notes": ["A carrier's mass is the harmonic mean over directions.", "The distance to the next band is the least at one k-point, among the states within 0.1 eV of the edge.", "Coordinates of k are in the reciprocal axes of the conventional cell.", "The remaining notes are on the crystal's structure and ground state.", "In a chromate or an alkali metal's vanadate, the gap in r²SCAN can be too wide, as four were by 15 to 23% in our tests."], "caution": "Some of these results are doubtful; see the notes after them.", "structure": {"cell": {"a": 14.386, "b": 5.525, "c": 10.844, "beta": 111.59}, "sites": [["Na", "4e", 0, 0.6955, 0.25], ["Sc", "4c", 0.25, 0.25, 0], ["Cr", "8f", 0.0898, 0.2339, 0.4537], ["O", "8f", 0.0258, 0.2855, 0.1315], ["O", "8f", 0.1081, 0.2319, 0.6095], ["O", "8f", 0.1234, 0.0354, 0.9111], ["O", "8f", 0.1571, 0.4554, 0.4219], ["O", "8f", 0.22, 0.2677, 0.1765], ["H", "8f", 0.1525, 0.2743, 0.1786], ["H", "8f", 0.2283, 0.2236, 0.7344]], "relaxed_in": "r²SCAN", "starting_structure": "a calculated one from the Open Quantum Materials Database"}, "values": {"electron_mass_mₑ": 4.6, "electron_masses_by_direction_mₑ": {"along b": 1.9, "at 10° from the normal to the bc plane": 11, "at 10° from c": 26}, "electron_density_of_states_mass_mₑ": 8.5, "effective_density_of_conduction_states_at_300_K_per_cm3": 6.3e+20, "conduction_bottom_at": "zone-boundary point k = (1, 0, −0.5)", "distance_to_the_next_conduction_band_eV": 0.0, "hole_mass_mₑ": 6.5, "hole_masses_by_direction_mₑ": {"along b": 2.9, "at 11° from a": 12, "at 11° from the normal to the ab plane": 33}, "hole_density_of_states_mass_mₑ": 9.9, "effective_density_of_valence_states_at_300_K_per_cm3": 7.8e+20, "valence_top_at": "zone-boundary point k = (1, 0, 0)", "distance_to_the_next_valence_band_eV": 0.0}, "ground_state": {"method": "r²SCAN", "program": "dft", "energy_above_hull_meV_per_atom": 0, "magnetic_order": "none"}, "notes_on_the_results": {"notes": ["Two bands meet at the conduction bottom, to within 5 meV."], "on_the_method": {"known_error": "We have no test on bands as narrow as its electrons' and holes', whose masses depend strongly on the functional, and whose real carriers often hop as small polarons."}}, "run_times": {"this_property": ["r²SCAN single point with band energies, 5 runs (36 atoms, 30 k-points): from 12 s (bands at 39 k-points) to 1.9 min (bands at 320 k-points) on 16 vCPUs, summing to 4.1 min.", "r²SCAN single point with band energies (36 atoms, 30 k-points, bands at 2 k-points): 31 s on 4 vCPUs (Intel Xeon).", "BoltzTraP2, band interpolation and Boltzmann transport (36 atoms, 19 bands, 516 irreducible k-points): 10 s on 4 vCPUs (AMD EPYC).", "Together these used 69 vCPU-minutes."]}}